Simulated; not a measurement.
{"formula": "PdS", "space_group": "P4_2/m", "property": "point defect", "of": {"defect": "Pd vacancy", "site": ["Pd", "4j", 0.4681, 0.2573, 0]}, "method": {"name": "r²SCAN supercell at one k-point, searched from several starting structures in PBEsol, corrected for its size, and set against HSE06's band edges", "program": "VASP 6.6.1, with our DFT code for the band edges and the permittivity, and pydefect 0.10.1 for the correction", "known_error": "This sort of defect wasn't checked systematically, but donors' levels deeper than 0.1 eV were 0.4 eV from measured ones on average, and anion vacancies' 0.6 eV; formation energies were 0.5 eV off for Schottky and Frenkel pairs, nearly all in halides, and a like calculation of neutral oxygen vacancies was 0.8 eV off."}, "notes": ["Charges from +2 to −2 were calculated, in a supercell of 64 atoms whose images lie 11.3 Å apart. There, at one mean-value k-point, away from Γ, VASP relaxed 30 defect structures with PBEsol, and then, with r²SCAN, the best at each charge that the defect held. A relaxation stops, often at its first step in the second functional, once it is predicted to gain under 4 meV more in the first or 8 meV in the second, and that gain is counted. One that runs out of steps may have up to 50 meV left. The size correction (after Kumagai and Oba) uses a static permittivity of 18 to 20 by axis, from our DFT code's perturbation theory with r²SCAN. That functional gives this crystal a direct gap of only 0.29 eV, so the permittivity is a rough one, from a coarse k-mesh that avoids the points of high symmetry. Of three sites it is on the one that is lowest at a charge of −2, by 0.14 and 0.59 eV in PBEsol. Its other charges were started only there, and on another site its levels may differ.", "At a charge of 0 or above, the vacancy's holes can bond the anions around it in many ways. So further starting structures brought those anions together, or moved one towards the empty site. The most promising new structures, if any, were also relaxed in r²SCAN, and count where it finds them clearly lower. A still lower one isn't ruled out."], "caution": "Some of these results are doubtful; see the notes after them.", "values": {"host_band_gap_eV": 0.85, "stable_charges": null, "transition_levels": [{"charges": "+2/0", "above_valence_band_eV": 0.37, "below_conduction_band_eV": 0.48}, {"charges": "0/-2", "above_valence_band_eV": null, "below_conduction_band_eV": null}], "formation_energy_with_fermi_level_at_valence_band_top_eV": {"+2": 1.25, "0": 1.99, "-2": 3.27}, "formation_energy_with_fermi_level_in_mid_gap_eV": 1.99, "growth_for_these_energies": {"favours_the_defect": "most", "chemical_potentials_from_elements_at_0_K_eV": {"Pd": -0.83}, "in_equilibrium_with": ["solid PdS₂ from the Materials Project"]}, "opposite_growth": {"chemical_potentials_from_elements_at_0_K_eV": {"Pd": -0.08}, "in_equilibrium_with": ["solid Pd₁₆S₇ from the Materials Project"], "adds_to_formation_energy_eV": 0.75}}, "structure": {"cell": {"a": 6.474, "c": 6.636}, "sites": [["Pd", "2c", 0, 0.5, 0], ["Pd", "2e", 0, 0, 0.25], ["Pd", "4j", 0.4681, 0.2573, 0], ["S", "8k", 0.193, 0.3079, 0.2287]], "relaxed_in": "r²SCAN", "starting_structure": "a measured one from the Crystallography Open Database"}, "ground_state": {"method": "r²SCAN", "program": "our DFT code", "energy_above_hull_meV_per_atom": 0, "magnetic_order": "none"}, "notes_on_the_results": {"notes": ["Aligned by the mean electrostatic potential, HSE06's valence-band top lies 0.56 eV below r²SCAN's, and its conduction-band bottom 0.14 eV above r²SCAN's, whose gap is 0.15 eV with the supercell's settings. Unless it is said below, a deep level stays put while those edges move, so its depth changes by that edge's shift.", "The level (+2/0) takes more than one electron at once (negative U), and there the charge +1 lies at most 0.37 eV higher (as 0 with a free hole).", "At a charge of −2, its 4 nearest S (at first 2.36 Å away) move by under 0.05 Å on average. At a charge of 0, one S atom nearby moves 1.0 Å towards the site, and then has 1 S at 2.23 Å and 2 Pd at 2.35 to 2.42 Å. At a charge of +2, one S atom nearby moves 1.0 Å, and then has 1 S at 2.23 Å and 2 Pd at 2.34 to 2.39 Å, while one other S atom moves 0.9 Å, and 4 atoms have between them formed 2 S–S bonds of 2.23 to 2.26 Å.", "The following capture's numbers are only for information, and aren't settled, since the energy of one of its two charges isn't. At a charge of −1 the defect can capture an electron from the conduction-band bottom, which frees 0.53 eV. The atoms then move, by 1.4 amu^½ Å in mass-weighted distance, and give 0.08 eV to phonons, so the emission peaks at 0.46 eV. They relax too little within the cell for the phonons' energy to be told from noise, but by a classical estimate the band is 0.15 eV wide at half its height at 300 K. As it came, that energy is 29 meV, for a Huang–Rhys factor of 2.6, which is only for information. The two states' parabolas cross 0.67 eV up, which is the classical barrier to capture without light. Any error in HSE06's gap passes into these energies. This capture is at the level (−1/−2), 0.32 eV above the valence-band top and 0.53 eV below the conduction-band bottom. That isn't among the levels above, since the state at a charge of −1 seems to miss being stable by 0.32 eV (which isn't settled) where it comes nearest. In that state, with one unpaired electron and 42% of the atoms' spin on two S and one Pd, its 4 nearest S (at first 2.36 Å away) move about 0.05 Å outwards.", "This method gives each carrier all of its band edge's move from r²SCAN to HSE06, or none of it, though a carrier may really take a part. Carriers in a wide orbital are given all of it, which raises the calculated state by 0.6 eV at a charge of −1, and may be too much. So the energy at a charge of −1 turns on that, and isn't settled. That leaves the list of stable charges and the level (0/−2) unsettled.", "These numbers aren't settled, and are only for information. The charges that came out stable are +2, 0 and −2. With the Fermi level at the valence-band top, the formation energy came out at 2.95 eV at a charge of −1. Counted from the valence-band top, the runs put the level (0/−2) at 0.64 eV.", "The level (+2/0) lies inside r²SCAN's own valence band, and would leave the gap if it moved with that edge to HSE06's. Only the nearest neighbours are listed, so longer bonds may be left out.", "The remaining notes are on the crystal's structure and ground state.", "In r²SCAN, a gap as narrow as this crystal's is often half the real one, or less."]}, "run_times": {"this_property": ["Our DFT code, r²SCAN single point (16 atoms, 36 k-points): 7 s on 4 vCPUs (Intel Xeon 6975P-C).", "Our DFT code, HSE06 single point with band energies (16 atoms, 54 k-points, bands at 4 k-points): 82 s on 16 vCPUs (AMD EPYC).", "Our DFT code, HSE06 single point (16 atoms, 54 k-points): 77 s on 16 vCPUs (Intel Xeon).", "Our DFT code, r²SCAN single point with band energies (16 atoms, 5×5×5 k-mesh, bands at 4 k-points): 16 s on 4 vCPUs (Intel Xeon Platinum 8488C).", "Our DFT code, r²SCAN DFPT permittivity and Born charges with their ground state (16 atoms, 32 k-points): 11 min on 4 vCPUs (Intel Xeon Platinum 8488C).", "Our DFT code, r²SCAN DFPT Γ-point phonons with their ground state (16 atoms, 32 k-points): 68 min on 4 vCPUs (Intel Xeon Platinum 8259CL).", "pydefect, finite-size charge corrections, 27 runs: 2 to 4 s each on 4 vCPUs, summing to 68 s.", "Its runs, timed or not, include those on the perfect crystal, and any on an element, but not those behind its hull of competing phases."]}}